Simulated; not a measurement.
{"formula": "Cs3MgCd2Cl9", "space_group": "P-3m1", "property": "orbital make-up of the electronic states", "method": {"name": "r²SCAN+rVV10, with Löwdin's projections of the states", "program": "our DFT code", "known_error": "In our tests on 61 crystals, our DFT code and VASP agreed within 0.05 eV on a centre and 1 point on a share nine times in ten, but another choice of orbitals often changes a share by 10 to 60% of itself, and typically moves a centre by 0.1 eV, or by 0.3 for an early metal's d and 0.7 for a metal's p."}, "notes": ["Our DFT code projects the states on free atoms' orbitals, made orthogonal by Löwdin's method, and our own script averages over energy, so counts and shares are approximate.", "A shell's centre is the mean energy of the middle 80% of its filled states, over all its element's atoms, and its marks are the means around their 10% and 90% points. Its count includes its share of the bonds, so a formally empty shell has one too.", "In our tests against measurement (in arXiv:1505.05245 and arXiv:2007.11150), r²SCAN put the d states of Zn and Cd 1.6 to 3.2 eV too high.", "Energies are from the valence-band top, and states are counted down to −17 eV. A shell may have gaps between its marks, so its centre is a mean and needn't be a level. Weight in a distant band can pull a mark far out, and the centre too.", "The shares of the highest filled and the lowest empty state are means over any states that are degenerate with them. Those within 0.3 eV can differ, since a flatter band nearby can outweigh that state.", "The empty d shell of Cs isn't projected on, so the other atoms' shares take in part of that weight.", "These states are calculated without spin–orbit coupling, which would split Cs 5p.", "The remaining notes are on the crystal's structure and ground state.", "The gap of a halide in r²SCAN+rVV10 is typically 25 to 35% too narrow, by our tests."], "caution": "Some of these results are doubtful; see the notes after them.", "structure": {"cell": {"a": 7.292, "c": 8.935}, "sites": [["Cs", "1a", 0, 0, 0], ["Cs", "2d", "1/3", "2/3", 0.3319], ["Mg", "1b", 0, 0, 0.5], ["Cd", "2d", "1/3", "2/3", 0.8269], ["Cl", "3e", 0.5, 0, 0], ["Cl", "6i", 0.1625, 0.8375, 0.6614]], "relaxed_in": "r²SCAN+rVV10", "starting_structure": "a calculated one from the Alexandria database"}, "values": {"filled_shells": {"Cs 5p": {"electrons_per_atom": 6.0, "centre_eV": -5.65, "lower_mark_eV": -5.7, "upper_mark_eV": -5.3}, "Cd 4d": {"electrons_per_atom": 10.0, "centre_eV": -6.57, "lower_mark_eV": -6.8, "upper_mark_eV": -6.0}, "Cl 3p": {"electrons_per_atom": 5.7, "centre_eV": -1.1, "lower_mark_eV": -3.1, "upper_mark_eV": -0.2}}, "shares_within_0.3_eV_of_the_valence_band_top_percent": {"Cl 3p": 97, "Cd 4d": 2, "the rest": 1}, "shares_within_0.3_eV_of_the_conduction_band_bottom_percent": {"Cl 3p": 6, "the rest": 94}, "shares_of_the_highest_filled_state_percent": {"Cl 3p": 100}, "shares_of_the_lowest_empty_state_percent": {"Cl 3p": 3, "the rest": 97}}, "ground_state": {"method": "r²SCAN+rVV10", "program": "our DFT code", "energy_above_hull_meV_per_atom": 4, "magnetic_order": "none"}, "notes_on_the_results": {"notes": ["The highest energy at which Cs 5p holds most of the states is −5.54 eV, and the next band begins 0.95 eV above that.", "The rest of the states lies in shells that aren't named, such as most elements' outer s, or in no orbital, as between the atoms. At the conduction-band bottom it is so large that the named shells are a poor description. Most metals' empty p shells aren't projected on, so their neighbours' counts and shares take in part of that weight."]}, "run_times": {"this_property": ["Our DFT code, r²SCAN+rVV10 single point with density of states (15 atoms, 48 k-points, 567-point k-mesh for the density of states): 15 s on 16 vCPUs (AMD EPYC)."]}}